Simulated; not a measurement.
{"formula": "Y3SiTe2", "space_group": "Immm", "property": "surface energy and work function", "of": {"face": "(0 0 1)", "termination": "Te, with Y at 0.36 Å beneath it as cut"}, "method": {"name": "r²SCAN+rVV10 on a slab", "program": "dft", "known_error": "In our r²SCAN tests, work functions were 0.2 eV too low on average and up to 0.7 (37 faces of 16 crystals), and five elements' mean surface energies within 21% of measurement; compounds' are untested."}, "notes": ["The surface stress is rough: in our test on one face of a metal, it went from 0.8 to 1.9 N/m with the mesh and the thickness.", "The cut breaks 15.6 Y–Te (3.17 Å) bonds per nm², for the two new faces together.", "The slab is bare and stoichiometric. A learned potential (PET-OMat) chose its cut and starting positions, from which r²SCAN+rVV10 relaxed it. A reconstruction may have been missed, and no other thickness was tried.", "The values leave out spin–orbit coupling."], "values": {"surface_energy_J_per_m2": 0.76, "work_function_eV": 3.19, "tensile_surface_stress_averaged_over_directions_N_per_m": 0.7, "outer_atoms_move_out_from_slab_middle_A": {"Te": 0.09}}, "structure": {"cell": {"a": 4.247, "b": 6.022, "c": 13.027}, "sites": [["Y", "2a", 0, 0, 0], ["Y", "4i", 0, 0, 0.3546], ["Si", "2d", 0.5, 0, 0.5], ["Te", "4j", 0.5, 0, 0.1735]], "relaxed_in": "r²SCAN+rVV10", "starting_structure": "a calculated one, made by putting other elements into a structure from the Materials Project or the Crystallography Open Database and relaxing it with the learned potential PET-OMat", "slab": {"atoms": 12, "thickness_A": 13.0, "surface_cell": {"a": 4.25, "b": 6.02, "gamma": 90.0}}}, "ground_state": {"method": "r²SCAN+rVV10", "program": "dft", "energy_above_hull_meV_per_atom": 20, "magnetic_order": "none"}, "notes_on_the_results": {"notes": ["The remaining notes are on the crystal's structure and ground state.", "The crystal lies 20 meV per atom above another structure of this formula, one built by analogy with a form of Nd₃SiTe₂, in space group Fddd."]}, "run_times": {"this_property": ["The learned potential PET-OMat, first guess at the structure, which DFT may not use (6 atoms): 17 s on 4 vCPUs (AMD EPYC).", "The learned potential PET-OMat, screening and relaxations of candidate slabs, 3 runs (at most 112 atoms): from 19 s (1 face) to 2.0 min (14 faces) on 16 vCPUs, summing to 2.8 min.", "r²SCAN+rVV10 relaxation in a fixed cell, 5 runs (cell with vacuum): from 11 s (12 atoms, 54 k-points, 4 steps) to 76 s (36 atoms, 25 k-points, 4 steps) on 16 vCPUs, summing to 4.2 min.", "r²SCAN+rVV10 single point, 9 runs: from 13 s (6 atoms, 1,430 k-points) to 2.5 min (36 atoms, 56 k-points, cell with vacuum) on 16 vCPUs, summing to 7.8 min.", "Together these used 4.0 vCPU-hours.", "These runs were for 5 cuts of its faces together."]}}